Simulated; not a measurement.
{"formula": "Cs3(B12H12)I", "space_group": "R-3m", "property": "relaxed structure and formation energy", "method": {"name": "r²SCAN", "program": "dft", "known_error": "On compounds other than oxides and halides in our tests, it missed measured formation enthalpies by 0.06 eV per atom and volumes by 1.6% on average. Its competing phases and elements may have used one too. Put on one zero, their energies agreed within 0.13 meV per atom in nine of ten, but about one magnetic run in fifty ended in another state."}, "notes": ["A learned potential took the relaxation's first steps, and DFT finished it. No distortion of lower symmetry was looked for, except any that an order of spins or orbitals brings, so the crystal may be unstable against one.", "The values with spin–orbit coupling rest on a further run, with no atom moved. All the others leave it out.", "The hull is built from a list of measured and predicted phases of these elements, in the same method. Most of those were relaxed by a learned potential and then loosely by DFT, which in a few left the potential's cell as it was.", "The formation energy leaves out zero-point energy, which matters with so much hydrogen.", "A label such as B1 counts that element's sites, in the structure's order.", "Our list of phases has no other structure of this formula, so none was compared.", "The gap in r²SCAN is typically 20 to 30% too narrow, by our tests.", "With spin–orbit coupling a gap in r²SCAN is usually too narrow, so it needn't be nearer the real one than the gap without."], "values": {"formation_energy_eV_per_atom": -0.524, "energy_above_hull_meV_per_atom": 0, "cohesive_energy_eV_per_atom": 4.3, "band_gap_eV": 5.12, "gap_is_direct": true, "least_direct_gap_eV": 5.12, "density_g_per_cm3": 2.78, "volume_Å3_per_atom": 14.24, "magnetic_order": "none", "formation_energy_with_spin_orbit_eV_per_atom": -0.523, "band_gap_with_spin_orbit_eV": 4.86, "least_direct_gap_with_spin_orbit_eV": 4.86, "dimensions_of_bonding": 3, "is_polar": false, "nearest_neighbours_Å": {"B–H": 1.2, "Cs–H": 3.18, "H–I": 3.66}, "neighbours": {"Cs": "10 H (4 at 3.18, 4 at 3.29 and 2 at 3.44 Å) and 2 I at 3.69 Å (I–Cs–I 180°)", "B1": "1 H at 1.20 Å and 5 B at 1.78 Å", "B2": "1 H at 1.20 Å and 5 B at 1.78 Å", "H1": "1 B at 1.20 Å and 2 Cs at 3.18 Å", "H2": "1 B at 1.20 Å and 3 Cs (2 at 3.29 and 1 at 3.44 Å)", "I": "6 H at 3.66 Å and 6 Cs at 3.69 Å"}, "shortest_distances_of_other_pairs_Å": {"Cs–B": 3.8}, "lowest_mixture_of_other_formulas": [{"formula": "Cs2B12H12", "space_group": "Fm-3", "share_of_atoms": 0.929, "formation_energy_eV_per_atom": -0.427, "structure_is_from": "the Materials Project"}, {"formula": "CsI", "space_group": "Pm-3m", "share_of_atoms": 0.071, "formation_energy_eV_per_atom": -1.78, "structure_is_from": "the Materials Project"}], "energy_above_that_mixture_meV_per_atom": 0}, "measured": ["Measured: volume 14.07 Å³/atom (diffraction)."], "structure": {"cell": {"a": 10.75, "c": 11.952}, "sites": [["Cs", "9d", 0.5, 0, 0.5], ["B", "18h", 0.0551, 0.9449, 0.3875], ["B", "18h", 0.0892, 0.9108, 0.5266], ["H", "18h", 0.0944, 0.9056, 0.3082], ["H", "18h", 0.1525, 0.8475, 0.5461], ["I", "3a", 0, 0, 0]], "relaxed_in": "r²SCAN", "before_relaxation": {"source": "a calculated one from the Materials Project", "space_group": "R-3m", "cell": {"a": 10.865, "c": 12.166}, "sites": [["Cs", "9d", 0.5, 0, 0.5], ["B", "18h", 0.0545, 0.9455, 0.3896], ["B", "18h", 0.0885, 0.9115, 0.5262], ["H", "18h", 0.0934, 0.9066, 0.3109], ["H", "18h", 0.1516, 0.8484, 0.5457], ["I", "3a", 0, 0, 0]]}}, "notes_on_the_results": {"notes": ["The formation energy is relative to bcc Cs, α-rhombohedral B, H₂ molecules and solid I₂.", "The relaxed crystal is itself among the listed phases, one from the Materials Project, and the Materials Project or the COD lists a sample in its space group.", "No moments survive from a start with parallel spins.", "The band gap is direct, at Γ. The valence bands are as high at the zone-boundary point k = (0.5, 0, 0.5), to within 0.01 eV. Here k is in the reciprocal axes of the conventional cell."]}, "run_times": {"relaxation_and_ground_state": ["The learned potential PET-MAD, first guess at the structure, which DFT may not use (28 atoms): 13 s on 4 vCPUs (AMD EPYC).", "r²SCAN single point, 2 runs (28 atoms, 3×3×3 k-mesh): 7 s and 17 s (spin-polarised) on 4 vCPUs (AMD EPYC).", "r²SCAN single point (28 atoms, 5×5×5 k-mesh): 6 s on 16 vCPUs (AMD EPYC).", "r²SCAN relaxation (28 atoms, 3×3×3 k-mesh, 5 steps): 8 s on 16 vCPUs (AMD EPYC).", "r²SCAN single point with band energies, 2 runs (28 atoms, 3×3×3 k-mesh): 6 s (bands at 23 k-points) and 6 s (bands at 16 k-points) on 16 vCPUs (AMD EPYC).", "r²SCAN+SOC single point with band energies, 2 runs (28 atoms, 3×3×3 k-mesh): 10 s (bands at 8 k-points) and 14 s (with a search for the band edges over many further k-points) on 16 vCPUs.", "Together these used 16 vCPU-minutes."]}}